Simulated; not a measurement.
{"formula": "Be2TeSe", "space_group": "I-42d", "property": "point defect", "of": {"defect": "F on Te's site"}, "method": {"name": "HSE06 supercell at one k-point, with the atoms held where r²SCAN left them after a search in PBEsol, and corrected for its size", "program": "VASP 6.6.1, with our DFT code for the band gap and the permittivities, and pydefect 0.10.1 for the correction"}, "notes": ["Only the nearest neighbours are listed, so longer bonds may be left out.", "The remaining notes are on the crystal's structure and ground state.", "The gap in r²SCAN is typically 20 to 30% too narrow, by our tests.", "With spin–orbit coupling a gap in r²SCAN is usually too narrow, so it needn't be nearer the real one than the gap without."], "caution": "Some of these results are doubtful; see the notes after them.", "structure": {"cell": {"a": 5.412, "c": 10.811}, "sites": [["Be", "8d", 0.2779, 0.25, 0.125], ["Te", "4a", 0, 0, 0], ["Se", "4b", 0, 0, 0.5]], "relaxed_in": "r²SCAN", "starting_structure": "a calculated one from the Alexandria database"}, "values": {"host_band_gap_eV": 2.95, "stable_charges": [1, -1], "transition_levels": [{"charges": "+1/-1", "above_valence_band_eV": 2.22, "below_conduction_band_eV": 0.73}]}, "ground_state": {"method": "r²SCAN", "program": "our DFT code", "energy_above_hull_meV_per_atom": 28, "magnetic_order": "none"}, "notes_on_the_results": {"notes": ["Charges from +1 to −3 were calculated, in a supercell of 48 atoms whose images lie 10.1 Å apart. There, at one mean-value k-point, away from Γ, VASP relaxed 21 defect structures with PBEsol, and then, with r²SCAN, the best at each charge that the defect held. A relaxation stops, often at its first step in the second functional, once it is predicted to gain under 4 meV more in the first or 8 meV in the second, and that gain is counted. One that runs out of steps may have up to 50 meV left. The size correction (after Kumagai and Oba) uses a static permittivity of 8.0.", "VASP then ran HSE06 on six of the defect's structures and on the perfect cell, with the atoms held. Those are the states that were stable in r²SCAN or might become so, and the hybrid hasn't tested any other charge. The valence-band top is the perfect cell's highest level, moved by r²SCAN's step from its k-point to the true top, and the gap of 3.0 eV is HSE06's by our DFT code. These values leave out spin–orbit coupling, which narrows the ground state's gap by 0.19 eV.", "As the Fermi level rises through the gap, the defect's charge goes from +1 to −1. (+1/−1) lies 2.22 eV above the valence-band top and 0.73 eV below the conduction-band bottom. It takes more than one electron at once (negative U), and there the charge 0 lies 0.11 eV higher.", "Counting from the valence-band top, the study from r²SCAN's energies, in the same gap, has (+1/0) at 2.18 eV; (0/−1) at 2.20 eV. That study's energy at a charge of 0 isn't plain r²SCAN's, whose self-interaction tends to spread a carrier. The trapped electron's energy is taken from its orbital, as calculated in the same structure without that carrier. Not all of that study's levels are settled.", "At a charge of +1, it has 2 Be at 1.63 Å, where Te had 4 Be at 2.43 Å (of which 2 Be are now 3.55 to 3.59 Å away), and lies 1.0 Å off the site. At a charge of −1, it has 2 Be at 1.60 Å, where Te had 4 Be at 2.43 Å (of which 2 Be are now 3.07 to 3.12 Å away), and lies 1.1 Å off the site, and one Be atom has moved 1.3 Å off its site.", "With self-interaction taken out, the study in r²SCAN traps an electron 0.78 eV from the conduction-band bottom, at a charge of 0. Methods can differ by half an eV or more on such a carrier, even on one structure.", "HSE06 often makes so wide a gap too narrow, by a few tenths of an eV or, in the widest, by over 2 eV, so levels may lie further from one edge or both than is given, and one just inside the true gap may be missed."], "on_the_method": {"known_error": "Twenty donors' levels were 0.13 eV from measured ones on average, but the eight deeper than 0.1 eV were 0.3 off and the worst 1.2."}}, "run_times": {"this_property": ["Our DFT code, r²SCAN single point (8 atoms, 75 k-points): 6 s on 4 vCPUs (Intel Xeon Platinum 8375C).", "Our DFT code, HSE06 single point with band energies (8 atoms, 75 k-points, bands at 1 k-point): 41 s on 16 vCPUs (AMD EPYC).", "Our DFT code, r²SCAN single point with band energies (8 atoms, 147 k-points, bands at 4 k-points): 9 s on 4 vCPUs (AMD EPYC).", "Our DFT code, r²SCAN DFPT Γ-point phonons, permittivity and Born charges with their ground state (8 atoms, 5×5×5 k-mesh, further k-points of its own for the field's response): 16 s on 16 vCPUs (AMD EPYC).", "pydefect, finite-size charge corrections, 28 runs: 2 to 4 s each on 4 vCPUs, summing to 71 s.", "Its runs, timed or not, include those on the perfect crystal, and the semilocal search for the defect's structures."]}}